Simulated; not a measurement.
{"film": "amorphous InGaZnO₄ (cooled at 270 K/ps)", "defect": "one added H", "method": "Plane-wave PAW DFT in VASP 6.6.1, with the potentials In_d, Ga_d_GW, Zn, O and H, at 450 eV, in a periodic amorphous cell of about 72 metal atoms, made self-consistent at the one k-point (¼, ¼, ¼). Each run begins with a rough one in PBEsol, which in a charged cell gives a BRMIX warning, as it starts from neutral atoms. Every run is a single point at a structure that r²SCAN relaxed in our DFT code, in a cell that a learned potential had quenched. A defect's structure is a minimum from a search about one site. It needn't be the lowest there, nor its charge the stable one. The cell has one defect for about 100 O, and a uniform background cancels any charge. Its O are matched to the perfect film's by the least movement, which also names any vacant site, and a distance from the defect is from the nearest of that site and its H. r²SCAN and LAK are meta-GGAs, and HSE06 is a screened hybrid. A quadrupole coupling, as NMR sees it, is C_Q = eQV_zz/h, where V_zz is the largest principal value in size of the electric field gradient at the nucleus, with the atoms at rest and no spin. η is that tensor's asymmetry, from 0 to 1, and near 1 the sign of C_Q means little. Q is 2.85783 for ²H, −25.58 for ¹⁷O, 772 for ¹¹⁵In, 107 for ⁷¹Ga and 122 for ⁶⁷Zn, in mb (Pyykkö, Mol. Phys. 116, 1328, 2018), the last good to 8%. The cores are frozen, so their polarisation is left out. The atoms described are any H, any hydroxyl's O, the nearest metal to any H on metal and, where electrons are trapped, the nearby metal or pair of metals whose spheres gain most s electrons in r²SCAN. Beside an H, those must also match the metals that hold the electrons in our DFT code. If that leaves no O or no metal, the most changed one is added, which is that within 4 Å whose 1s level the defect moves most, up or down. In, Ga and Zn count as bonded to O within 2.65, 2.35 and 2.5 Å, and to H within 2.45, 2.2 and 2.25, and H to O within 1.3.", "film's_making": "The film is modelled by 8 cubic, periodic and stoichiometric cells of 168 atoms, with no surface and no hydrogen of their own. A learned potential cooled each from a melt, at 270 K/ps from 1,900 to 700 K, at no pressure. r²SCAN relaxed the cells to zero pressure, though a cube keeps a shear stress of about 1 GPa, and aged them: it put a vacancy (neutral, and +2) or a proton at each O, or a hydride beside each metal atom, relaxed, undid that and relaxed again, and kept any form that was over 0.04 eV lower with no O–O or metal–metal bond. A wider search can still find lower ones. A sputtered or ALD film isn't made so, and its structure may differ.", "known_errors": "Against PySCF's r²SCAN with all electrons in 11 small molecules, the gradients at In, Ga and Zn were on average 10 to 12% too small with the usual potentials, and 2 to 4% with semicore ones, which free the next s and p shells. With either they were about 4% too small at O, and 3% too large at H. In four cells of amorphous InGaZnO₄, semicore potentials raised In's by 10%, Ga's by 9% and Zn's by 4%. No value here is corrected for that. In five defects' cells with the usual potentials, a cutoff of 600 eV or four k-points moved an element's in r²SCAN by under 1% on average. No larger cell was tried, and no second code has repeated a film.", "lab_check": "Against seven measured couplings of Zn, Ga and O in crystalline oxides and hydroxides, r²SCAN's median miss was 20%, which misses our bar of 15%, LAK's 20% and HSE06's 18%. r²SCAN's were 20 to 26% too small at three Ga, 43% at the one Zn, and up to 17% too large at three O. With semicore potentials, which we tried afterwards, its median miss was 18%. We found none at In or H, or in a film.", "series": "Quadrupole couplings: added H atoms in amorphous InGaZnO₄ (cooled at 270 K/ps)", "cell": {"name": "cell 2, site 107", "atoms_with_no_defect": "In24 Ga24 Zn24 O96", "side_Å": 13.05, "film's_density_g/cm³": 5.75}, "charge": "−1", "hydrogen_is": "a hydroxyl", "atoms_within_4_Å_of_the_defect_or_described_below,_by_their_numbers_in_this_cell,_xyz_in_Å": "H 168: 0.00 0.00 0.00; O 107: 0.64 -0.43 0.61; O 119: -0.56 1.17 -1.13; Ga 44: 2.54 0.10 0.29; Zn 60: 0.60 0.28 -2.49; Ga 41: 1.05 -2.35 0.65; Zn 71: -2.41 0.97 -0.61; O 115: 2.34 -0.19 -1.59; O 128: -0.44 -2.78 -0.42; O 106: -2.74 -0.83 0.29; In 14: -0.38 1.78 2.39; Ga 35: 0.19 2.82 -1.51; O 113: 2.59 -1.37 1.57; Ga 25: -2.10 -2.59 0.35; O 99: 1.70 1.35 2.92; O 134: 3.09 1.83 0.65; Zn 50: 2.23 -2.17 -2.16; O 90: 0.88 -1.41 -3.42; O 160: 2.41 -3.08 -0.48; O 77: 1.02 2.22 -3.14", "about_this_form": ["In r²SCAN this form's highest filled level lies over the conduction edge or within 0.3 eV of it, so in a larger cell the band may take its electrons.", "Its H is bonded as at charge +1, and metals nearby trap the two further electrons. Except in Ga-rich films with no In, such forms nearly always lie over their site's form at +1 in HSE06, even with the Fermi level at the conduction edge.", "The film doesn't go back once this defect is undone, so its changes include a lasting rearrangement."], "nuclei": [{"nucleus": "²H of atom 168", "is": "a hydroxyl's H", "neighbours_(and_how_many_O_each_metal_has)": "nearest O at 0.982 and 1.72 Å; its O has Ga at 1.96 Å (5 O), Ga at 1.99 Å (5 O)", "C_Q_MHz": {"r²SCAN": 0.237, "LAK": 0.235, "HSE06": 0.238}, "η": {"r²SCAN": 0.01, "LAK": 0.01, "HSE06": 0.01}}, {"nucleus": "¹⁷O of atom 107", "is": "a hydroxyl's O", "neighbours_(and_how_many_O_each_metal_has)": "Ga at 1.96 Å (5 O), Ga at 1.99 Å (5 O); H at 0.982 Å", "from_the_defect_Å": 0.98, "in_the_perfect_film": "Ga at 1.84 Å (4 O), Ga at 1.97 Å (5 O), In at 2.06 Å (5 O)", "moved_from_there_Å": 2.13, "in_the_perfect_film_in_r²SCAN": {"C_Q_MHz": 5.6, "η": 0.39}, "C_Q_MHz": {"r²SCAN": -4.84, "LAK": -4.98, "HSE06": -4.95}, "η": {"r²SCAN": 0.96, "LAK": 0.91, "HSE06": 0.97}}, {"nucleus": "¹¹⁵In of atom 14", "is": "a metal with a share of the trapped electrons", "neighbours": "O at 2.19 and 2.21 Å; nearest metal Zn at 3.09 Å", "from_the_defect_Å": 3.0, "in_the_perfect_film": "O at 2.06, 2.08, 2.14, 2.20 and 2.27 Å; nearest metal Ga at 3.16 Å", "moved_from_there_Å": 0.69, "s_electrons_gained_in_r²SCAN": 0.36, "in_the_perfect_film_in_r²SCAN": {"C_Q_MHz": 420, "η": 0.56}, "C_Q_MHz": {"r²SCAN": -351, "LAK": -351, "HSE06": -362}, "η": {"r²SCAN": 0.98, "LAK": 0.95, "HSE06": 0.96}}], "other_atoms_within_4_Å": {"columns": "the atom (and its neighbours), its distance from the defect in Å, C_Q in MHz in the perfect film in r²SCAN, the same here in r²SCAN, LAK and HSE06, and η here in r²SCAN", "rows": ["O 119 (GaZn2) 1.72 4.93 4.71 4.49 4.86 0.70", "Ga 44 (5 O, was 4 O) 2.55 8.3 -11.3 11.5 -11.9 0.99", "Zn 60 (5 O, was 4 O) 2.58 23.2 -21.1 -21.4 -22.0 0.86", "Ga 41 (5 O, was 4 O) 2.65 -9.5 9.6 9.4 9.9 0.92", "Zn 71 (3 O) 2.67 47.6 35.2 35.9 35.7 0.78", "O 115 (GaZn3, was GaZn2) 2.84 3.52 -1.80 -1.81 -1.83 0.62", "O 128 (Ga2Zn) 2.84 5.47 5.84 5.37 6.06 0.18", "O 106 (Ga2Zn) 2.88 5.36 5.71 5.24 5.93 0.37", "Ga 35 (4 O, was 5 O) 3.21 -20.8 24.0 23.9 24.8 0.71", "O 113 (In2Ga2, was InGa2) 3.32 5.02 2.32 2.20 2.36 0.20", "Ga 25 (4 O) 3.35 -9.1 13.0 13.1 13.7 0.61", "O 99 (In3) 3.64 5.44 5.53 5.18 5.72 0.32", "O 134 (InGa2, was In2Ga2) 3.65 3.63 5.72 5.44 5.86 0.76", "Zn 50 (4 O) 3.79 25.8 29.7 30.4 29.9 0.34", "O 90 (InGaZn2) 3.80 3.57 3.72 3.43 3.89 0.53", "O 160 (InGaZn2) 3.93 1.75 2.24 2.10 2.26 0.24", "O 77 (InGaZn2) 3.98 2.81 -3.11 -3.00 -3.16 0.67"]}, "run_times": ["r²SCAN ground state, with core levels and field gradients, in VASP, 2 runs (168 to 169 atoms): 475 to 799 s each on 16 vCPUs (AMD EPYC, Intel Xeon).", "LAK ground state, with core levels and field gradients, in VASP (169 atoms): 806 s on 16 vCPUs (AMD EPYC).", "HSE06 ground state, with core levels and field gradients, in VASP (169 atoms): 3,181 s on 16 vCPUs (Intel Xeon)."]}